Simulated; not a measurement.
{"formula": "MoPd6Cu", "space_group": "P4/mmm", "property": "Bader charges", "method": {"name": "r²SCAN, with Bader's analysis of the density", "program": "our DFT code", "known_error": "In our tests on over 100 crystals, our DFT code's and VASP's mean charges of an element differed by 0.01 e in the median, and by about 0.3 e at most, in perchlorates, where our DFT code's match a calculation with all the electrons."}, "notes": ["Sites are numbered by element in the order of the structure's list, and are given only where an element's atoms differ by 0.05 e or more.", "A Bader charge is not an oxidation state: in a salt it's usually smaller, and in an alloy it also counts how the atoms share the space.", "Our own script averages the atoms' charges, and gives any maximum of the density on a bond between two like atoms of a non-metal or metalloid to those atoms.", "Electrons between the atoms, as in an electride, count as an atom's unless the density has a maximum there."], "caution": "The crystal's structure or ground state is in some doubt; see the notes after the results.", "structure": {"cell": {"a": 3.887, "c": 7.686}, "sites": [["Mo", "1a", 0, 0, 0], ["Pd", "1c", 0.5, 0.5, 0], ["Pd", "1d", 0.5, 0.5, 0.5], ["Pd", "4i", 0, 0.5, 0.2469], ["Cu", "1b", 0, 0, 0.5]], "relaxed_in": "r²SCAN", "starting_structure": "a calculated one from the Alexandria database"}, "values": {"mean_charges_e": {"Mo": 1.11, "Pd": -0.22, "Cu": 0.24}, "charges_of_unlike_sites_e": {"Pd1": -0.3, "Pd2": -0.15, "Pd3": -0.23}, "mean_basin_volumes_Å3": {"Mo": 13.1, "Pd": 15.2, "Cu": 11.7}}, "ground_state": {"method": "r²SCAN", "program": "our DFT code", "energy_above_hull_meV_per_atom": 15, "magnetic_order": "none"}, "notes_on_the_results": {"notes": ["The remaining notes are on the crystal's structure and ground state.", "Another structure of this formula, one built by analogy with a form of TiPd₆Cu, in space group P4/mmm too but with its atoms arranged differently, lies 13 meV per atom below the crystal."]}, "run_times": {"this_property": ["Our DFT code, r²SCAN single point with Bader charges (8 atoms, 810 k-points): 29 s on 4 vCPUs (AMD EPYC)."]}}